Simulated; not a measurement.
{"formula": "Cs5NaCl6", "space_group": "C2/m", "property": "spin–orbit splittings at the band edges", "method": {"name": "r²SCAN with spin–orbit coupling", "program": "dft", "known_error": "In our tests on 11 semiconductors with no atom heavier than tellurium, r²SCAN's split-off energies were typically 5% under the measured ones (in Carrier and Wei, arXiv:cond-mat/0403409), while its gaps are usually too narrow, and its spin splittings have had only one test against measurement (Sakano et al., arXiv:1205.3005)."}, "notes": ["The bands, and so the gap, were made self-consistent with spin–orbit coupling, with no atom moved.", "The crystal has an inversion, which with time reversal keeps every level twofold, so no band's spins are split.", "Coordinates of k are in the reciprocal axes of the conventional cell.", "The remaining notes are on the crystal's structure and ground state.", "The gap of a halide in r²SCAN+rVV10 is typically 25 to 35% too narrow, by our tests."], "structure": {"cell": {"a": 8.273, "b": 14.195, "c": 8.169, "beta": 109.69}, "sites": [["Cs", "2a", 0, 0, 0], ["Cs", "4g", 0, 0.324, 0], ["Cs", "4h", 0, 0.1639, 0.5], ["Na", "2d", 0, 0.5, 0.5], ["Cl", "4i", 0.2819, 0, 0.7379], ["Cl", "8j", 0.2219, 0.3517, 0.7247]], "relaxed_in": "r²SCAN+rVV10", "starting_structure": "a calculated one from the Alexandria database"}, "values": {"r²SCAN_gap_without_the_coupling_eV": 5.38, "r²SCAN_gap_with_the_coupling_eV": 5.34, "valence_top_at": "zone-boundary point k = (0, 1, 0)", "conduction_bottom_at": "Γ", "valence_spin_splitting_meV": 0, "valence_spin_splitting_coefficient_α_eV_Å": 0, "conduction_spin_splitting_meV": 0, "conduction_spin_splitting_coefficient_α_eV_Å": 0}, "ground_state": {"method": "r²SCAN+rVV10", "program": "dft", "energy_above_hull_meV_per_atom": 73, "magnetic_order": "none"}, "notes_on_the_results": {"notes": ["Without the coupling, neither edge is a threefold level that lies clear of the other bands, so no split-off energy is given."]}, "run_times": {"this_property": ["r²SCAN single point, 2 runs (12 atoms): 11 s (3×3×3 k-mesh) and 22 s (100 k-points) on 4 vCPUs (Intel Xeon).", "r²SCAN single point with band energies, 2 runs (12 atoms, 3×3×3 k-mesh): 8 s (bands at 75 k-points) and 16 s (bands at 55 k-points) on 16 vCPUs.", "r²SCAN+SOC single point with band energies (12 atoms, 3×3×3 k-mesh, with a search for the band edges over many further k-points): 20 s on 16 vCPUs (Intel Xeon).", "Together these used 14 vCPU-minutes."]}}